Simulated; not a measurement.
{"series": "on bare Ir(111): first SiMe₃L dissociates at its bond to L; and in this step the two parts join again and leave", "what_changes": "the ligand L", "about": "These values are gathered from the members' own records, and the series may have further members that aren't given here. A pair of members is compared in the methods that have both. The methods disagree on it if two put it in opposite orders, each by more than any stated margin, and it's otherwise too close to tell if one is within that margin. Signs are counted likewise. A percentage is null where the mean size is within the margin. Agreement between methods doesn't show that they're right.", "quantities": [{"quantity": "the barrier from the lowest earlier minimum on the surface to the saddle, in eV", "methods_and_checks": ["Plane-wave PAW DFT on slabs in the DFT code, with no zero-point terms. A learned potential proposed the structures, r²SCAN+rVV10 converged them, and any other method is a single point on those. This sort of step hasn't been checked against measurements. Where 17 of our saddles' energies from the gas were set against experiments, mostly for small molecules on silicon and metals, r²SCAN+rVV10 was off by 0.38 eV on average (70% of their mean size), and too low in 16. On the same structures the error was 0.30 eV (55%) in rev-vdW-DF2, 0.28 eV (51%) in RPBE. RPBE has no dispersion term, so can put a state that dispersion binds, as it does a large adsorbed molecule, far too high. The methods' agreement is therefore also counted without it."], "members": [{"member": "Cl", "r²SCAN+rVV10": 1.58, "rev-vdW-DF2": 1.37, "RPBE": 1.14}, {"member": "F", "note": "Its own record lists a doubt. No saddle was sought for its molecule's release from the metal.", "r²SCAN+rVV10": 0.55, "rev-vdW-DF2": 0.55, "RPBE": 0.66}], "agreement": {"margin": 0.03, "all methods but RPBE": {"on_each_member's_sign": {"agree": 2, "disagree": 0}, "on_each_pair's_order": {"agree": 1, "disagree": 0}}, "all methods": {"on_each_member's_sign": {"agree": 2, "disagree": 0}, "on_each_pair's_order": {"agree": 1, "disagree": 0}}, "rev-vdW-DF2 against r²SCAN+rVV10": {"on_each_member's_sign": {"agree": 2, "disagree": 0}, "on_each_pair's_order": {"agree": 1, "disagree": 0}, "mean_difference": -0.105, "mean_absolute_difference_as_percent_of_the_mean_size": 9.9, "mean_absolute_difference_in_changes_between_members_as_percent_of_their_mean_size": 20.4}, "RPBE against r²SCAN+rVV10": {"on_each_member's_sign": {"agree": 2, "disagree": 0}, "on_each_pair's_order": {"agree": 1, "disagree": 0}, "mean_difference": -0.165, "mean_absolute_difference_as_percent_of_the_mean_size": 25.8, "mean_absolute_difference_in_changes_between_members_as_percent_of_their_mean_size": 53.4}}}, {"quantity": "the reaction energy, in eV", "methods_and_checks": ["Plane-wave PAW DFT on slabs in the DFT code, with no zero-point terms. A learned potential proposed the structures, r²SCAN+rVV10 converged them, and any other method is a single point on those. This sort of step hasn't been checked against measurements. Where 17 of our saddles' energies from the gas were set against experiments, mostly for small molecules on silicon and metals, r²SCAN+rVV10 was off by 0.38 eV on average (70% of their mean size), and too low in 16. On the same structures the error was 0.30 eV (55%) in rev-vdW-DF2, 0.28 eV (51%) in RPBE. RPBE has no dispersion term, so can put a state that dispersion binds, as it does a large adsorbed molecule, far too high. The methods' agreement is therefore also counted without it."], "members": [{"member": "Cl", "r²SCAN+rVV10": 1.45, "rev-vdW-DF2": 1.1, "RPBE": -0.41}, {"member": "F", "note": "Its own record lists a doubt. No saddle was sought for its molecule's release from the metal.", "r²SCAN+rVV10": -0.09, "rev-vdW-DF2": -0.31, "RPBE": -1.49}], "agreement": {"margin": 0.03, "all methods but RPBE": {"on_each_member's_sign": {"agree": 2, "disagree": 0}, "on_each_pair's_order": {"agree": 1, "disagree": 0}}, "all methods": {"on_each_member's_sign": {"agree": 1, "disagree": 1}, "on_each_pair's_order": {"agree": 1, "disagree": 0}}, "rev-vdW-DF2 against r²SCAN+rVV10": {"on_each_member's_sign": {"agree": 2, "disagree": 0}, "on_each_pair's_order": {"agree": 1, "disagree": 0}, "mean_difference": -0.285, "mean_absolute_difference_as_percent_of_the_mean_size": 37.0, "mean_absolute_difference_in_changes_between_members_as_percent_of_their_mean_size": 8.4}, "RPBE against r²SCAN+rVV10": {"on_each_member's_sign": {"agree": 1, "disagree": 1}, "on_each_pair's_order": {"agree": 1, "disagree": 0}, "mean_difference": -1.63, "mean_absolute_difference_as_percent_of_the_mean_size": 211.7, "mean_absolute_difference_in_changes_between_members_as_percent_of_their_mean_size": 29.9}}}]}